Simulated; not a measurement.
{"formula": "Sc3Rh3Ga8", "space_group": "Immm", "property": "optical response and colour of a metal", "method": {"name": "r²SCAN", "program": "dft", "known_error": "In our tests on 21 metals, its reflectance near 633 nm missed the measured one by 4 percentage points in the median, but by 19 to 28 in copper, TiN and AuAl₂, and in an earlier test by 38 in VN."}, "notes": ["The spectrum is that of independent particles, without local fields or spin–orbit coupling. The free electrons' damping isn't calculated, but taken as 0.1 eV. The transitions between bands are smeared by 0.1 eV, and their lifetimes, which would smooth peaks and dips, are left out.", "A reflectance is a flat surface's at normal incidence, and the colour is that of its mirror reflection in daylight. They and ε are means over polarisations. The film is free-standing and has that mean ε, and the sunlight is AM1.5G. The sphere is far smaller than the wavelength, and a value for a range is a mean over photon energy.", "The lowest plasmon is taken as the first energy at which ε₁ rises through zero with an ε₂ under 2, or under 5 if that zero is sharp. The strongest peak of energy loss can lie far higher. Over 8 eV ε₁ often grazes zero, so the plasmon can be many eV wide, and another zero could have counted. Its energy hasn't been tested against measurement."], "values": {"unscreened_plasma_energy_of_free_electrons_eV": 3.12, "least_unscreened_plasma_energy_over_polarisations_eV": 2.53, "polarisation_of_plasmon_and_onset": "along b", "lowest_plasmon_eV": 14.62, "interband_onset_eV": null, "reflectance_percent": {"450 nm": 53, "550 nm": 52, "633 nm": 52, "650 nm": 52}, "permittivity_at_633_nm": {"ε1": 3.6, "ε2": 21}, "interband_ε2": {"0.5 eV": 67, "0.75 eV": 50, "1 eV": 38, "1.25 eV": 24, "1.5 eV": 25, "2 eV": 21, "3 eV": 17, "5 eV": 10}, "colour_CIELAB": {"L*": 77, "a*": 0, "b*": -1, "C*": 1}, "sunlight_absorbed_by_an_opaque_piece_percent": 43, "daylight_through_a_10_nm_film_percent": 21, "width_of_hyperbolic_range_eV": 0.0, "absorption_of_a_small_sphere_in_water_um2_per_um3": {"400 to 700 nm": 13, "700 to 1350 nm": 5.2}, "mean_interband_ε2_from_800_to_2500_nm": 38}, "structure": {"cell": {"a": 4.052, "b": 9.617, "c": 11.99}, "sites": [["Sc", "2a", 0, 0, 0], ["Sc", "4i", 0, 0, 0.3325], ["Rh", "2d", 0.5, 0, 0.5], ["Rh", "4h", 0, 0.2164, 0.5], ["Ga", "8l", 0, 0.2858, 0.1257], ["Ga", "8l", 0, 0.373, 0.3319]], "relaxed_in": "r²SCAN", "starting_structure": "a guess, made by putting other elements into a known structure and scaling its cell"}, "ground_state": {"method": "r²SCAN", "program": "dft", "energy_above_hull_meV_per_atom": 81, "magnetic_order": "none"}, "notes_on_the_results": {"notes": ["The free electrons' plasma energy is 3.12 eV (3.4 along a, 3.4 along b and 2.5 along c). The plasmon is given for light polarised along b, where the crystal conducts best. That polarisation's ε₁ first rises through zero at 1.74 eV, but with an ε₂ of 20 that is too damped to count as a plasmon. The lowest zero that is sharp, or has little loss, is the plasmon at 14.62 eV.", "For light polarised along b, the ε₂ of the transitions between bands is already over 1 at 0.3 eV, the lowest energy that is looked at, so no onset is given. A clear window, in which it stays under 1 just above the plasmon, is looked for only where the plasmon lies under 5 eV.", "The absorption of a small sphere of it in water has no strong, clear peak between 0.5 and 5 eV, but rises to 52 μm² per μm³ by 5 eV. The sphere's plasmon needs ε₁ near −3.5 and a small ε₂.", "From 0.48 eV to 1.73 eV, ε₁ is negative for one polarisation and positive for another, and that is the widest of several such stretches. But to count as hyperbolic it has to be larger in size than ε₂ in both, and no such range is 0.05 eV wide. Within that stretch it comes nearest at 1.29 eV, where ε is 8.2 + 27i along a, −6.7 + 21i along b and 1.2 + 24i along c."]}, "run_times": {"this_property": ["r²SCAN single point with independent-particle optics (14 atoms, 288 k-points, 144-point k-mesh for the optics, 196 bands, k·p interpolation between the k-points): 3.5 min on 4 vCPUs (AMD EPYC)."]}}